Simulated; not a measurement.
{"series": "Knocking Al, kicked with any ligands of its own, off bare Al(111), along the normal, after a modification (added Cl)", "what_changes": "the coverage, and with it the site", "about": "These values are gathered from the members' own records, and the series may have further members that aren't given here. A pair of members is compared in the methods that have both. The methods disagree on it if two put it in opposite orders, each by more than any stated margin, and it's otherwise too close to tell if one is within that margin. Signs are counted likewise. A percentage is null where the mean size is within the margin. Agreement between methods doesn't show that they're right.", "quantities": [{"quantity": "the least kick that takes it off, in eV", "methods_and_checks": ["Molecular dynamics in r²SCAN in VASP, on few k-points, with each threshold found to within 3%. Where surfaces are compared, each has one site, chosen for its few bonds to the host, and beside a foreign atom if any is. It needn't be the easiest site. A group's atoms all get the same velocity, and the threshold for a recoil of just one of them could be quite different. A sample was searched again in other functionals. Three thresholds in r²SCAN were checked against electron-beam damage. A threshold's largest part is the energy to free an atom, which was checked by 24 elements' cohesive energies, without zero-point or spin–orbit terms. In r²SCAN those are a mean of 0.36 eV (6%) off, and the differences between elements 0.51 eV (25%), of which 94% have the right sign. The three thresholds meet the marks that were set beforehand, but those differences miss theirs, of 20%, so a comparison between elemental solids is rough."], "members": [{"member": "none: Al from atom 59, with 9 bonds to Al", "r²SCAN": 4.41}, {"member": "1 in the cell, or 1.2 per nm²: AlCl from atom 50, with 6 bonds to Al", "r²SCAN": 2.79}, {"member": "3 in the cell, or 3.6 per nm²: AlCl from atom 59, with 4 bonds to Al and Cl", "note": "AlCl₃ leaves.", "r²SCAN": 2.23}, {"member": "4 in the cell, or 4.8 per nm²: AlCl from atom 60, with 3 bonds to Cl", "note": "AlCl₃ leaves. A weaker kick tears the group apart, so this doesn't show how strongly its leading atom is held. Its own record lists doubts.", "r²SCAN": 6.57}, {"member": "6 in the cell, or 7.3 per nm²: AlCl₂ from atom 51, with 2 bonds to Cl", "note": "AlCl₄ leaves. Its own record lists doubts.", "r²SCAN": 6.6}, {"member": "9 in the cell, or 10.9 per nm²: AlCl₂ from atom 49, with 2 bonds to Cl", "note": "AlCl₃ leaves. Its own record lists doubts.", "r²SCAN": 3.09}, {"member": "12 in the cell, or 14.5 per nm²: Al₂Cl₆ from atom 53, with 1 bond to Cl", "note": "Al₂Cl₇ leaves. Its own record lists doubts.", "r²SCAN": 4.53}]}, {"quantity": "the frozen removal energy, in eV", "methods_and_checks": ["In VASP, on few k-points. The energy to take the kicked atoms far away with every atom frozen, theirs and the slab's, as single points on the r²SCAN structure. The slab and the free atoms are each neutral, and each the lowest that a few starting spins led to. The other methods start from r²SCAN's electronic states, and only rVV10 has long-range dispersion. Nothing relaxes, so it's more than a desorption energy. It can't be measured."], "members": [{"member": "none: Al from atom 59, with 9 bonds to Al", "r²SCAN": 4.2, "r²SCAN+rVV10": 4.36, "PBEsol": 4.41, "RPBE": 3.64}, {"member": "1 in the cell, or 1.2 per nm²: AlCl from atom 50, with 6 bonds to Al", "r²SCAN": 2.43, "r²SCAN+rVV10": 2.66, "PBEsol": 2.56, "RPBE": 1.83}, {"member": "3 in the cell, or 3.6 per nm²: AlCl from atom 59, with 4 bonds to Al and Cl", "r²SCAN": 2.96, "r²SCAN+rVV10": 3.18, "PBEsol": 2.99, "RPBE": 2.18}, {"member": "4 in the cell, or 4.8 per nm²: AlCl from atom 60, with 3 bonds to Cl", "note": "Its own record lists doubts.", "r²SCAN": 5.77, "r²SCAN+rVV10": 5.91, "PBEsol": 5.52, "RPBE": 4.72}, {"member": "6 in the cell, or 7.3 per nm²: AlCl₂ from atom 51, with 2 bonds to Cl", "note": "Its own record lists doubts.", "r²SCAN": 4.18, "r²SCAN+rVV10": 4.44, "PBEsol": 4.2, "RPBE": 3.37}, {"member": "9 in the cell, or 10.9 per nm²: AlCl₂ from atom 49, with 2 bonds to Cl", "note": "Its own record lists doubts.", "r²SCAN": 3.63, "r²SCAN+rVV10": 3.93, "PBEsol": 3.6, "RPBE": 2.79}, {"member": "12 in the cell, or 14.5 per nm²: Al₂Cl₆ from atom 53, with 1 bond to Cl", "note": "Its own record lists doubts.", "r²SCAN": 2.62, "r²SCAN+rVV10": 3.35, "PBEsol": 2.48, "RPBE": 1.28}], "agreement": {"margin": 0.1, "all methods": {"on_each_member's_sign": {"agree": 7, "disagree": 0}, "on_each_pair's_order": {"agree": 18, "disagree": 2, "too_close_to_tell": 1}}, "r²SCAN+rVV10 against r²SCAN": {"on_each_member's_sign": {"agree": 7, "disagree": 0}, "on_each_pair's_order": {"agree": 19, "disagree": 1, "too_close_to_tell": 1}, "mean_difference": 0.291, "mean_absolute_difference_as_percent_of_the_mean_size": 7.9, "mean_absolute_difference_in_changes_between_members_as_percent_of_their_mean_size": 14.5}, "PBEsol against r²SCAN": {"on_each_member's_sign": {"agree": 7, "disagree": 0}, "on_each_pair's_order": {"agree": 19, "disagree": 0, "too_close_to_tell": 2}, "mean_difference": -0.00429, "mean_absolute_difference_as_percent_of_the_mean_size": 3.1, "mean_absolute_difference_in_changes_between_members_as_percent_of_their_mean_size": 13.8}, "RPBE against r²SCAN": {"on_each_member's_sign": {"agree": 7, "disagree": 0}, "on_each_pair's_order": {"agree": 19, "disagree": 1, "too_close_to_tell": 1}, "mean_difference": -0.854, "mean_absolute_difference_as_percent_of_the_mean_size": 23.2, "mean_absolute_difference_in_changes_between_members_as_percent_of_their_mean_size": 22.9}}}]}